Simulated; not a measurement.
{"formula": "Bi6GeTe10", "space_group": "R-3m", "property": "phonon spectrum", "method": {"name": "harmonic phonons by finite displacements in r²SCAN+rVV10", "program": "The DFT code for the forces and phonopy 4.13 for the dynamical matrices, with our own scripts for the force constants, their interpolation and the sums", "known_error": "In our tests of r²SCAN on insulators without moments, the highest optical frequency at Γ, without any longitudinal shift, was typically 1.3% from the measured one (91 crystals) and the entropy at 298 K 1.2% (62), with nine in ten within about 6 and 4%, but one soft polar mode was 30% too low. Those tests had phonopy's usual interpolation, and not this one, which hasn't been tested against measurement. It's least sure for the softest sound waves, which it can make too stiff or too soft, and so for the displacements, above all in layers, chains or molecules."}, "notes": ["Those differ slightly, which adds to the error of any difference between the runs, and can by itself fail a check.", "The force constants are from frozen waves at 4 distinct wavevectors, on a superlattice that is at least 8 Å across.", "The LO–TO splitting is from Born charges and ε∞ found by perturbation theory with r²SCAN.", "The sums over the modes are given whether or not the crystal survives to each temperature, and leave out anharmonicity and thermal expansion.", "An instability between the calculated wavevectors could be missed, as could a weak one to a uniform strain.", "The Debye temperature is that of a Debye spectrum with the same mean frequency, and can lie far from the usual one, which rests on the sound waves.", "Wavevectors q are in the reciprocal axes of the conventional cell.", "The vibrations are calculated without spin–orbit coupling, which can shift them with such heavy atoms.", "The remaining notes are on the crystal's structure and ground state.", "Without spin–orbit coupling, the gap in r²SCAN+rVV10 of a compound of Pb, Bi or Po can be far wider than the real one, as it is in PbTe and Bi₂Te₃.", "With spin–orbit coupling a gap in r²SCAN+rVV10 is usually too narrow, so it needn't be nearer the real one than the gap without."], "caution": "Some of these results are doubtful; see the notes after them.", "values": {"has_imaginary_modes": null, "highest_frequency_cm-1": 152, "optical_frequencies_at_gamma_cm-1": [9, 9, 13, 13, 18, 19, 28, 28, 31, 31, 37, 37, 38, 38, 43, 57, 60, 60, 60, 71, 71, 76, 76, 86, 96, 96, 103, 103, 104, 104, 106, 106, 107, 107, 110, 110, 111, 111, 112, 116, 118, 134, 144, 146, 147, 148, 148, 151], "frequencies_at_zone_boundary_cm-1": {"q = (0, 0, 3/2)": [6, 6, 8, 8, 10, 10, 13, 13, 22, 28, 28, 31, 31, 37, 37, 38, 38, 43, 58, 60, 60, 60, 70, 70, 76, 76, 88, 96, 96, 103, 103, 104, 104, 106, 106, 108, 108, 109, 109, 111, 111, 116, 118, 118, 143, 145, 146, 147, 147, 148, 152], "q = (1/2, 0, 1/2)": [27, 29, 31, 33, 37, 38, 44, 44, 49, 50, 52, 52, 52, 57, 57, 58, 62, 66, 70, 71, 72, 76, 78, 79, 86, 87, 87, 89, 94, 98, 100, 100, 101, 101, 103, 104, 104, 104, 104, 107, 108, 110, 110, 111, 112, 121, 122, 127, 133, 133, 140], "q = (0, 1/2, 1)": [27, 29, 31, 33, 37, 38, 44, 44, 50, 50, 51, 51, 53, 57, 57, 58, 62, 66, 71, 71, 72, 76, 77, 80, 86, 86, 87, 89, 94, 98, 100, 100, 101, 102, 103, 104, 104, 104, 105, 107, 109, 109, 111, 111, 112, 121, 122, 127, 133, 133, 140]}, "dispersion_cm-1": {"(ζ, 0, 0)": {"ζ = 0": [0, 0, 0, 9, 12, 13, 13, 18, 19, 28, 28, 31, 37, 37, 38, 38, 43, 57, 58, 60, 60, 60, 71, 76, 76, 86, 96, 96, 101, 103, 104, 104, 106, 106, 107, 107, 110, 110, 111, 111, 112, 116, 118, 128, 134, 145, 146, 147, 148, 148, 151], "ζ = 3/4*": [31, 33, 35, 38, 38, 39, 39, 40, 43, 43, 44, 45, 57, 57, 59, 59, 60, 64, 65, 70, 71, 83, 83, 84, 88, 91, 96, 96, 97, 98, 98, 99, 100, 100, 101, 101, 102, 109, 111, 113, 114, 116, 118, 120, 128, 129, 131, 133, 135, 137, 148], "ζ = 3/2": [27, 29, 31, 33, 37, 38, 44, 44, 50, 50, 51, 51, 53, 57, 57, 58, 62, 66, 71, 71, 72, 76, 77, 80, 86, 86, 87, 89, 94, 98, 100, 100, 101, 102, 103, 104, 104, 104, 105, 107, 109, 109, 111, 111, 112, 121, 122, 127, 133, 133, 140]}, "(ζ, ζ, 0)": {"ζ = 0": [0, 0, 0, 9, 12, 13, 13, 18, 19, 28, 28, 31, 37, 37, 38, 38, 43, 57, 58, 60, 60, 60, 71, 76, 76, 86, 96, 96, 101, 103, 104, 104, 106, 106, 107, 107, 110, 110, 111, 111, 112, 116, 118, 128, 134, 145, 146, 147, 148, 148, 151], "ζ = 1/3*": [42, 42, 42, 44, 44, 44, 49, 49, 52, 52, 52, 52, 64, 65, 65, 66, 66, 79, 79, 81, 81, 86, 89, 91, 91, 91, 91, 93, 93, 93, 93, 95, 95, 100, 100, 100, 100, 100, 102, 102, 105, 105, 106, 106, 106, 117, 117, 118, 118, 118, 118], "ζ = 1/2": [27, 29, 31, 33, 37, 38, 44, 44, 50, 50, 51, 51, 53, 57, 57, 58, 62, 66, 71, 71, 72, 76, 77, 80, 86, 86, 87, 89, 94, 98, 100, 100, 101, 102, 103, 104, 104, 104, 105, 107, 109, 109, 111, 111, 112, 121, 122, 127, 133, 133, 140]}, "(0, 0, ζ)": {"ζ = 0": [0, 0, 0, 9, 9, 13, 13, 18, 19, 28, 28, 31, 31, 37, 37, 38, 38, 43, 57, 60, 60, 60, 71, 71, 76, 76, 88, 96, 96, 103, 103, 104, 104, 106, 106, 107, 107, 110, 110, 111, 111, 116, 118, 118, 144, 146, 146, 147, 148, 148, 152], "ζ = 3/4*": [4, 4, 5, 8, 8, 13, 13, 15, 21, 28, 28, 31, 31, 37, 37, 38, 38, 43, 57, 60, 60, 60, 70, 70, 76, 76, 88, 96, 96, 103, 103, 104, 104, 106, 106, 108, 108, 109, 109, 111, 111, 116, 118, 118, 144, 146, 146, 147, 147, 148, 152], "ζ = 3/2": [6, 6, 8, 8, 10, 10, 13, 13, 22, 28, 28, 31, 31, 37, 37, 38, 38, 43, 58, 60, 60, 60, 70, 70, 76, 76, 88, 96, 96, 103, 103, 104, 104, 106, 106, 108, 108, 109, 109, 111, 111, 116, 118, 118, 143, 145, 146, 147, 147, 148, 152]}}, "density_of_states": {"bin_width_cm-1": 10, "percent_of_modes": [0, 0, 1, 8, 12, 8, 6, 6, 8, 14, 16, 7, 6, 4, 2, 0]}, "mean_frequency_cm-1": 83, "mean_frequency_by_element_cm-1": {"Bi": 69, "Ge": 83, "Te": 92}, "debye_temperature_of_the_mean_frequency_K": 160, "widest_gap_cm-1": 0, "zero_point_energy_meV_per_atom": 15.5, "vibrational_free_energy_meV_per_atom": {"50 K": 13, "100 K": 4, "200 K": -30, "298 K": -76, "600 K": -263, "1000 K": -571}, "vibrational_entropy_J_per_K_mol_atoms": {"50 K": 10.9, "100 K": 24.2, "200 K": 40.3, "298 K": 50.0, "600 K": 67.3, "1000 K": 80.0}, "isochoric_heat_capacity_J_per_K_mol_atoms": {"50 K": 15.8, "100 K": 21.9, "200 K": 24.1, "298 K": 24.6, "600 K": 24.8, "1000 K": 24.9}, "isochoric_specific_heat_at_298_K_J_per_g_K": 0.16, "mean_on_site_force_constant_N_per_m": {"Bi": 73, "Ge": 34, "Te": 68}, "rms_displacement_along_one_axis_at_298_K_Å": null, "rms_displacement_along_one_axis_at_0_K_Å": null, "rms_displacement_by_axis_at_298_K_Å": null}, "measured": ["Measured: standard entropy 865.6 J/(mol K), or 50.92 J/(K·mol of atoms) (polycrystal, 298 K, EMF of concentration cells).", "Measured: standard entropy 865.6 J/(mol K) (polycrystal, 298 K, EMF of concentration cells)."], "structure": {"cell": {"a": 4.37, "c": 104.72}, "sites": [["Bi", "6c", 0, 0, 0.2365], ["Bi", "6c", 0, 0, 0.2979], ["Bi", "6c", 0, 0, 0.4693], ["Ge", "3a", 0, 0, 0], ["Te", "6c", 0, 0, 0.0519], ["Te", "6c", 0, 0, 0.1164], ["Te", "6c", 0, 0, 0.1809], ["Te", "6c", 0, 0, 0.349], ["Te", "6c", 0, 0, 0.4137]], "relaxed_in": "r²SCAN+rVV10", "starting_structure": "a guess, made by putting other elements into another crystal's structure, and relaxing or resizing it with learned potentials"}, "ground_state": {"method": "r²SCAN+rVV10", "program": "dft", "energy_above_hull_meV_per_atom": 7, "magnetic_order": "none"}, "notes_on_the_results": {"notes": ["For the interpolation, each force constant, apart from the dipoles' part, which is summed by Ewald's method, is shared among its pair's periodic images, with weights that fall as the seventh power of their distance, and the shares are then adjusted to meet Born and Huang's conditions of rotational invariance and zero stress. That leaves the modes at the superlattice's own wavevectors as they were calculated.", "The mode of 6 cm⁻¹ at q = (0, 0, 3/2) is within the calculation's noise of zero, and so might be imaginary.", "The optical frequencies at Γ are without the shift of the longitudinal modes, which takes none above the highest.", "The zone's boundary is listed only where a wave doubles the cell. The softest mode there has 53% of its kinetic energy on Bi, 33% on Te and 13% on Ge, and moves the atoms mostly perpendicular to c. Ge moves furthest.", "The spectrum has no gap wider than 6 cm⁻¹.", "A mode at Γ or on the zone's boundary is too soft, beside the calculation's noise, to be sure of its frequency or that it's real, so the displacements are unsettled and may be far off, and the sums at 50 to 200 K are less sure than the rest.", "The dispersion's lines are in the reciprocal axes of the conventional cell, and run from Γ up to the wave that doubles the primitive cell. A point with * is interpolated, which is least sure for the lowest branches, and can make a real mode imaginary, or an imaginary one real. At ζ = 0 the longitudinal modes have their shift for that direction. On a superlattice under 10 Å across, a low mode with * can be off by half or more, as one was in our test of HfVGe."]}, "run_times": {"this_property": ["r²SCAN+rVV10 single point, 64 runs: from 21 s (17 atoms, 200 k-points) to 6.8 min (34 atoms, 100 k-points) on 16 vCPUs (AMD EPYC), summing to 4.2 h.", "r²SCAN DFPT permittivity and Born charges with their ground state (17 atoms, 100 k-points, 240-point k-mesh for the field's response in a reduced basis): 20 min on 16 vCPUs (AMD EPYC).", "r²SCAN DFPT permittivity and Born charges with their ground state (17 atoms, 361 k-points, further k-points of its own for the field's response): 9.4 min on 16 vCPUs (AMD EPYC).", "phonopy, phonon spectrum and thermal properties from given force constants (17 atoms): 8 s on 4 vCPUs (Intel Xeon).", "phonopy, phonon spectrum and thermal properties from given force constants (17 atoms): 29 s on 1 vCPU (Intel Xeon).", "phonopy, phonon density of states from given force constants (17 atoms): 8 s on 1 vCPU (Intel Xeon).", "phonopy, phonon dispersion from given force constants (17 atoms): 1 s on 1 vCPU (Intel Xeon).", "Together these used 75 vCPU-hours."]}}